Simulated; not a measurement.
{"formula": "NiMnSnSe3", "space_group": "P2_1/m", "property": "band gap", "method": {"name": "HSE06, without phonons or spin–orbit coupling", "program": "dft", "known_error": "In our tests on 44 magnetic insulators of 3d metals, HSE06 missed the measured gap, mostly an edge of absorption, by 0.7 eV on average, and was usually too wide."}, "notes": ["The least direct gap is taken within one spin.", "HSE06's band edges were sought on its k-mesh, at points where the ground state's bands lie at or near their edges, and where its own levels pointed to a narrower gap. So a place that symmetry doesn't fix is usually taken from those bands, and is only rough.", "HSE06 can open a false gap in a magnetic chalcogenide, pnictide or intermetallic compound of V, Cr, Fe, Co or Ni that is really a metal, or make a real gap far too wide: in one of our tests three times the measured one.", "HSE06 with spin–orbit coupling isn't set up here for magnets.", "Spin–orbit coupling, which is left out, may change this gap.", "Coordinates of k are in the reciprocal axes of the conventional cell.", "The remaining notes are on the crystal's structure and ground state.", "Without a U, r²SCAN+rVV10 can turn an insulating sulfide or selenide with moments into a metal, as r²SCAN did GaV₄S₈ in our tests, though most such metals had no gap in HSE06 either.", "r²SCAN+rVV10 can give a metal moments that are too large, or that the real one lacks, and can choose the wrong order."], "caution": "The crystal's structure or ground state is in some doubt; see the notes after the results.", "values": {"band_gap_eV": 0.16, "gap_type": "indirect", "valence_top_at": "zone-boundary point k = (0, 0, 0.5)", "conduction_bottom_at": "zone-boundary point k = (0, 0.5, 0.5)", "least_direct_gap_eV": 0.57, "least_direct_gap_at": "near k = (0, 0.45, 0.5)", "band_gap_with_spin_orbit_eV": null}, "structure": {"cell": {"a": 7.708, "b": 3.962, "c": 8.723, "beta": 100.25}, "sites": [["Ni", "2e", 0.09, 0.25, -0.0203], ["Mn", "2e", 0.6595, 0.25, 0.64], ["Sn", "2e", 0.1658, 0.25, 0.7002], ["Se", "2e", 0.1197, 0.25, 0.3816], ["Se", "2e", 0.5725, 0.25, 0.3342], ["Se", "2e", 0.7782, 0.25, 0.9438]], "relaxed_in": "r²SCAN+rVV10", "starting_structure": "a calculated one from the Alexandria database"}, "ground_state": {"method": "r²SCAN+rVV10", "program": "dft", "energy_above_hull_meV_per_atom": 98, "band_gap_eV": 0.0, "band_gap_with_spin_orbit_eV": 0.0, "magnetic_order": "ferrimagnetic"}, "notes_on_the_results": {"notes": ["Both edges belong to the majority spin.", "The remaining notes are on the crystal's structure and ground state.", "The crystal's relaxation moved far from the starting structure.", "The crystal's strongest bonds, judged by their lengths, formed layers before its relaxation, and now form a three-dimensional network."]}, "run_times": {"this_property": ["HSE06 single point with band energies, 3 runs (12 atoms, 72 k-points, spin-polarised): from 1.7 min (bands at 9 k-points) to 4.7 min (bands at 10 k-points) on 16 vCPUs, summing to 11 min.", "HSE06 single point with band energies (12 atoms, 72 k-points, bands at 10 k-points, spin-polarised): 3.3 min on 32 vCPUs (Intel Xeon).", "PBEsol+U single point, 6 runs (12 atoms, 12 k-points, spin-polarised): 8 to 42 s each on 4 vCPUs (Intel Xeon), summing to 2.4 min.", "PBEsol+U search for the lowest filling of the orbitals (12 atoms, 12 k-points, spin-polarised, light settings): 22 s on 4 vCPUs (Intel Xeon).", "Together these used 4.8 vCPU-hours."]}}